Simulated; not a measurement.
{"formula": "Pm6ReO12", "space_group": "R-3", "property": "effective masses", "method": {"name": "r²SCAN without spin–orbit coupling or phonons, as the bare bands' conductivity masses, averaged over each edge's carriers at 300 K", "program": "Our DFT code and BoltzTraP2 26.3.1"}, "notes": ["A carrier's mass is the harmonic mean over directions.", "The distance to the next band is the least at one k-point, among the states within 0.1 eV of the edge.", "A density-of-states mass is that of one band with both spins which would hold as many carriers.", "Spin–orbit coupling on its heavy atoms can change the masses markedly.", "Real 4f levels, which are left out, can lie within the gap, and then take the place of a band edge.", "The moments are held in their order, which a real crystal may have lost at 300 K. Another order, even of nearly the same energy, can halve or double a heavy mass.", "Coordinates of k are in the reciprocal axes of the conventional cell.", "The remaining notes are on the crystal's structure and ground state.", "Pm is calculated as trivalent, with its 4f electrons held in the core, so their moment and levels are left out. Its PAW file is pslibrary's, regenerated with an added f projector that was set by agreement with VASP.", "The ground state's values with spin–orbit coupling are our DFT code's without it, plus the changes that VASP finds in r²SCAN, since our DFT code can't add it with our PAW files that hold 4f electrons in the core.", "The magnetic orders were compared without spin–orbit coupling, which is strong on Re, and can change which is lowest.", "r²SCAN can choose the wrong magnetic order, or give one to a crystal that really has none."], "caution": "Some of these results are doubtful; see the notes after them.", "structure": {"cell": {"a": 10.067, "c": 9.623}, "sites": [["Pm", "18f", 0.0458, 0.2564, 0.6454], ["Re", "3a", 0, 0, 0], ["O", "18f", 0.0364, 0.2257, 0.4028], ["O", "18f", 0.0404, 0.1803, 0.8931]], "relaxed_in": "r²SCAN", "starting_structure": "a calculated one from the Open Quantum Materials Database"}, "values": {"electron_mass_mₑ": 7.8, "electron_masses_by_direction_mₑ": {"in the ab plane": 9.0, "along c": 6.2}, "electron_density_of_states_mass_mₑ": 6.7, "effective_density_of_conduction_states_at_300_K_per_cm3": 4.3e+20, "conduction_bottom_at": "zone-boundary point k = (0.5, 0, 0.5)", "distance_to_the_next_conduction_band_of_its_spin_eV": 0.0, "distance_to_the_conduction_bottom_of_the_other_spin_eV": 0.32, "hole_mass_mₑ": 14, "hole_masses_by_direction_mₑ": {"in the ab plane": 27, "along c": 6.8}, "hole_density_of_states_mass_mₑ": 11, "effective_density_of_valence_states_at_300_K_per_cm3": 8.9e+20, "valence_top_at": "near k = (0.01, 0, 0.24)", "distance_to_the_next_valence_band_of_its_spin_eV": 1.74, "distance_to_the_valence_top_of_the_other_spin_eV": 1.8}, "ground_state": {"method": "r²SCAN", "program": "our DFT code", "energy_above_hull_meV_per_atom": 8, "magnetic_order_without_4f_moments": "ferromagnetic", "kind_of_order_is_decided_in_this_method": false}, "notes_on_the_results": {"notes": ["The gap of these bands, 0.46 eV, is well under HSE06's, 1.64, but HSE06 can overstate the gaps of such compounds, so either may be the nearer.", "The real crystal may be a metal, without these band edges.", "The remaining notes are on the crystal's structure and ground state.", "The magnetic order is undecided, since the lowest states are too close to rank with confidence.", "Without a U, the gap in r²SCAN of a compound with moments on an open d shell can be several times too narrow."], "on_the_method": {"known_error": "We have no test on magnets or on bands as narrow as its electrons' and holes', whose masses depend strongly on the functional, and whose real carriers often hop as small polarons."}}, "run_times": {"this_property": ["Our DFT code, r²SCAN single point with band energies, 6 runs (19 atoms, 160 k-points, spin-polarised): from 14 s (bands at 34 k-points) to 94 s (bands at 320 k-points) on 16 vCPUs (Intel Xeon), summing to 4.9 min.", "BoltzTraP2, band interpolation and Boltzmann transport (19 atoms, 5 bands, 259 irreducible k-points): 4 s on 4 vCPUs (AMD EPYC).", "Together these used 79 vCPU-minutes."]}}